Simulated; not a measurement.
{"fragment": "SiHF2", "formula": "SiHF2", "face": "Ir(111)", "about": "Part of a network of reactions for the thermal atomic layer deposition of Ir on itself. The slab was cut from the crystal at rev-vdW-DF2's lattice (a = 3.859 Å), and is 11.1 Å thick, with its lowest 67% of atoms held. In rev-vdW-DF2's tests of this slab with Cl, CO and an adatom, a finer k-mesh than the energies' moved an energy of adsorption by up to 0.02 eV (1.0%), a wider cell (where the site was the same) by 0.05 eV (2.3%), and more held layers by 0.06 eV (2.9%), where the percentages are of those energies' mean size.", "method": "Plane-wave PAW DFT. rev-vdW-DF2 made the structures and vibrations, from starts that learned potentials proposed, and r²SCAN+rVV10, optB88-vdW and RPBE are single points on those structures. optB88-vdW is close kin to rev-vdW-DF2, so their agreement shows little, and RPBE has no dispersion, so it binds large fragments too weakly. A star marks what is adsorbed. Each fragment is alone in its cell on a clean face, where a film that grows is crowded and rough. Energies are electronic, with no zero-point energy unless they say so. The slab is Ir96, with its lowest 64 atoms held, in a cell of 1.03 nm² by 27.5 Å, with a dipole correction. Its k-mesh is 2×2 shifted for structures and 3×3 shifted for energies, which are extrapolated from a Gaussian smearing of 0.2 eV. Each energy had a search for lower electronic states. rev-vdW-DF2's also tested for a magnet, and the other methods have spin only where it found one. Free molecules and solids were relaxed in rev-vdW-DF2 too, in cells and meshes of their own, and each method has one cutoff for them and the slab. Atoms count as bonded within 1.22 times the sum of their covalent radii plus 0.1 Å, and hollows of different stacking aren't told apart. Wavenumbers are with the slab held still, so by the reduced mass the stretch of a bond to one of its atoms is too low, by up to about half where that atom is much the lighter.", "search": "The learned potential PET-MAD relaxed 112 starts, which were made by docking it at random sites. It then tried 64 changes to the lowest. Another learned potential relaxed 144 more starts. DFT relaxed 3 of the proposed structures.", "known_errors": ["Against 9 binding energies of H, O and small molecules on Ru, Rh and Ir, derived from measurements, the mean absolute error was 0.33 eV (29% of the mean size) in rev-vdW-DF2, 0.49 (43%) in r²SCAN+rVV10, 0.33 (29%) in optB88-vdW and 0.29 (25%) in RPBE. In rev-vdW-DF2, all of them were too strong. RPBE's error is mostly that of NH₃ and two alkanes, which it binds too weakly or not at all. In rev-vdW-DF2, 7 differences between them of over 0.2 eV (0.61 on average) were 25% off, and 100% had the right sign. So rev-vdW-DF2 missed our pass mark (0.2 eV and 25%, with differences under 50% off and 85% right in sign). Trends between faces are barely tested. No measured case had a halogen, a precursor or a large ligand, or was on Mo or a compound.", "A random 75 early fragments were searched again, about three times as hard and from another seed. In rev-vdW-DF2 that found a state over 0.1 eV lower (3% of a mean formation energy) in 6 of them, by at most 0.8 eV. The larger ones among them had had about 50 to 65 starts on PET-MAD, where later ones have 112."], "first_starts_that_became_something_else_on_PET-MAD": {"SiF2* + H*": 45}, "formation_energy_eV": {"reaction": "2 HF(g) + SiH4(g) → SiHF2* + 2.5 H2(g)", "rev-vdW-DF2": -3.74, "r²SCAN+rVV10": -4.1, "optB88-vdW": -3.87, "RPBE": -2.97, "range": "1.13 eV, 31% of their mean size (0.36 eV without RPBE)", "signs": "agree"}, "in_rev-vdW-DF2": {"bonded": "Si to 1 Ir", "bonds_to_the_slab_Å": {"Si2–Ir(s)": [2.35]}, "own_bonds_Å": {"F1–Si2": 1.61, "Si2–H3": 1.49, "Si2–F4": 1.62}, "bader_charge_e": 0.39, "bader_charges_e": {"F1": -0.86, "Si2": 2.74, "H3": -0.63, "F4": -0.86}, "work_function_eV": {"clean": 5.75, "with_it": 6.1}, "d_band_centre_of_the_bonded_atoms_when_clean_eV": -2.13, "largest_move_of_a_slab_atom_Å": 0.11, "wavenumbers_cm-1": "19 36 39 165 173 311 348 775 778 789 844 2151", "structure_Å": "F1 0.00 0.00 3.04; Si2 -0.83 -1.25 2.46; H3 -2.14 -1.24 3.17; F4 -0.05 -2.56 3.01; Ir(s) -0.94 -1.22 0.11"}, "run_times": ["a search for a fragment's poses with the learned potential PET-MAD (100 atoms): 472 s on 16 vCPUs (AMD EPYC).", "relaxations with a learned potential, and not DFT (100 atoms): 14 s on one shared H100.", "rev-vdW-DF2 relaxation of a slab, 4 runs (96 to 100 atoms): 58 to 287 s each on 16 vCPUs (AMD EPYC, Intel Xeon).", "rev-vdW-DF2 single point on a slab, with a search for lower electronic states, 3 runs (96 to 100 atoms): 30 to 1,035 s each on 16 vCPUs (AMD EPYC, Intel Xeon).", "r²SCAN+rVV10 single point on a slab, with a search for lower electronic states, 2 runs (96 to 100 atoms): 206 to 254 s each on 16 vCPUs (AMD EPYC).", "optB88-vdW single point on a slab, with a search for lower electronic states, 2 runs (96 to 100 atoms): 52 to 75 s each on 16 vCPUs (AMD EPYC).", "RPBE single point on a slab, with a search for lower electronic states, 2 runs (96 to 100 atoms): 39 to 55 s each on 16 vCPUs (AMD EPYC).", "rev-vdW-DF2 force constants of an adsorbate by finite differences in the DFT code (100 atoms): 431 s on 16 vCPUs (AMD EPYC)."]}